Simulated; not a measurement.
{"formula": "KScS2", "space_group": "R-3m", "property": "Seebeck coefficient against doping and temperature", "of": {"carriers": "electrons"}, "method": {"name": "Boltzmann equation at a constant relaxation time, on r²SCAN's bands with spin–orbit coupling", "program": "The DFT code and BoltzTraP2 26.3.1", "known_error": "In our only tests with gaps over 1 eV in r²SCAN, on three oxides and TiCoSb, whose gaps reach 2.2 eV, it fell short of all 14 measured coefficients, typically by a third."}, "notes": ["BoltzTraP2 interpolated the bands from 271 k-points that symmetry leaves distinct, and misses further points near the edges by about 1 meV.", "Each mass is that of one parabolic band with as many electrons and the same conductivity or Seebeck coefficient.", "The values without an axis are for grains of all orientations side by side.", "While one sign of carrier conducts, the coefficient depends on how the relaxation time changes with energy, and not on its length. The second set of values has scattering in proportion to the density of states, which in doped crystals missed measurements by more, nearly always falling short, and sometimes had the wrong sign.", "Doping only moves the Fermi level in the static crystal's bands, which is crude at 10²¹ per cm³. Phonon drag and polarons are left out, and whether the crystal can be so doped or so heated isn't calculated.", "The remaining notes are on the crystal's structure and ground state.", "The gap in r²SCAN is typically 20 to 30% too narrow, by our tests."], "caution": "Some of these results are doubtful; see the notes after them.", "structure": {"cell": {"a": 3.827, "c": 21.758}, "sites": [["K", "3a", 0, 0, 0], ["Sc", "3b", 0, 0, 0.5], ["S", "6c", 0, 0, 0.231]], "relaxed_in": "r²SCAN", "starting_structure": "a measured one from the Crystallography Open Database"}, "values": {"net_doping_per_cm3": [1e+18, 1e+19, 1e+20, 1e+21], "seebeck_coefficient_microvolt_per_K": {"300 K": [-580, -382, -194, -61], "600 K": [-674, -476, -281, -115], "900 K": [-730, -532, -336, -156]}, "seebeck_coefficient_with_scattering_by_density_of_states_microvolt_per_K": {"300 K": [-526, -329, -148, -29], "600 K": [-616, -418, -225, -65], "900 K": [-669, -471, -275, -101]}, "seebeck_coefficient_by_axis_microvolt_per_K": {"a": {"300 K": [-581, -384, -196, -64], "600 K": [-678, -480, -286, -122], "900 K": [-737, -539, -343, -164]}, "c": {"300 K": [-574, -377, -188, -50], "600 K": [-658, -459, -264, -87], "900 K": [-700, -501, -304, -115]}}, "conductivity_over_relaxation_time_1e18_per_ohm_m_s": {"300 K": [0.037, 0.37, 3.6, 32], "600 K": [0.034, 0.34, 3.4, 31], "900 K": [0.031, 0.31, 3.1, 29]}, "conductivity_over_relaxation_time_by_axis_1e18_per_ohm_m_s": {"a": {"300 K": [0.043, 0.43, 4.2, 39], "600 K": [0.04, 0.4, 4.0, 37], "900 K": [0.038, 0.38, 3.8, 36]}, "c": {"300 K": [0.025, 0.25, 2.5, 19], "600 K": [0.022, 0.22, 2.1, 17], "900 K": [0.018, 0.18, 1.8, 14]}}, "fermi_level_above_the_conduction_band_bottom_eV": {"300 K": [-0.11, -0.05, 0.02, 0.17], "600 K": [-0.28, -0.16, -0.03, 0.15], "900 K": [-0.47, -0.29, -0.1, 0.12]}, "conductivity_mass_in_electron_masses": {"300 K": [0.76, 0.76, 0.78, 0.88], "600 K": [0.82, 0.83, 0.83, 0.92], "900 K": [0.9, 0.9, 0.91, 0.99]}, "seebeck_mass_in_electron_masses": {"300 K": [1.9, 2.0, 2.0, 2.1], "600 K": [2.0, 2.0, 2.0, 2.1], "900 K": [2.1, 2.1, 2.1, 2.1]}, "highest_power_factor_over_relaxation_time_1e10_W_per_m_K2_s": {"300 K": 15, "600 K": 41, "900 K": 69}, "doping_at_that_power_factor_per_cm3": {"300 K": 3e+20, "600 K": 7e+20, "900 K": 1e+21}, "seebeck_coefficient_at_that_power_factor_microvolt_per_K": {"300 K": -130, "600 K": -136, "900 K": -156}, "gap_of_these_bands_eV": 2.1}, "ground_state": {"method": "r²SCAN", "program": "dft", "energy_above_hull_meV_per_atom": 0, "magnetic_order": "none"}, "notes_on_the_results": {"notes": ["The bands have a gap of 2.10 eV, against a gap of 2.13 eV without spin–orbit coupling.", "Within 0.3 eV of their bottom, the conduction bands have minima at the zone-boundary point k = (0, 0.5, 1) (3 valleys). Here k is in the reciprocal axes of the conventional cell. Valleys with a barrier of under 15 meV between them count as one.", "The highest power factor is sought among the dopings of 10¹⁷ to 10²¹ per cm³ that give the coefficient the carriers' own sign, and leave the Fermi level within 0.5 eV of the gap. At 900 K it is still rising at one of those limits."]}, "run_times": {"this_property": ["r²SCAN+SOC single point with band energies (4 atoms, 108 k-points, bands at 50 k-points): 11 s on 4 vCPUs (AMD EPYC).", "r²SCAN+SOC single point with band energies, 2 runs (4 atoms, 108 k-points): 7 s (bands at 151 k-points) and 7 s (bands at 110 k-points) on 16 vCPUs (AMD EPYC).", "BoltzTraP2, band interpolation and Boltzmann transport (4 atoms, 6 bands, 271 irreducible k-points): 6 s on 4 vCPUs (AMD EPYC).", "BoltzTraP2, band interpolation and search for valleys (4 atoms, 6 bands, 271 irreducible k-points): 4 s on 4 vCPUs (AMD EPYC).", "Together these used 5.1 vCPU-minutes."]}}